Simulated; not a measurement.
{"series": "Reduction of Cu(II) with n × silicate, at a net charge of +2 − n, to Cu(I), with no proton", "what_changes": "the number of ligands, n", "about": "These values are gathered from the members' own records, and the series may have further members that aren't given here. A pair of members is compared in the methods that have both. The methods disagree on it if two put it in opposite orders, each by more than any stated margin, and it's otherwise too close to tell if one is within that margin. Signs are counted likewise. A percentage is null where the mean size is within the margin. Agreement between methods doesn't show that they're right.", "quantities": [{"quantity": "standard potential against the hydrogen electrode, in V, with 12 outer waters", "methods_and_checks": ["Single points in def2-TZVPD and SMD water, with any CCSD(T) in a local approximation (DLPNO) and near its basis limit, on B3LYP-D4's structures and vibrations of the lowest forms that a learned potential proposed, at 25 °C. Any CCSD(T) has ωB97M-V's outer waters. All methods share their arrangements, which scatter by about 6 kJ/mol a solute, so small differences between members may be chance. Against 76 potentials that were measured, or follow from measured constants, ωB97M-V's values with 12 outer waters were 0.20 V off on average (34% of their mean size), with a mean error of +0.12. The other methods' average misses were: PBE0-D3(BJ) 0.19, r²SCAN-D4 0.31, CCSD(T) 0.08 (on 12). Between like-charged cases that differ only in the ion or the ligand, the 104 changes were off by 35% of their measured mean size, and 96% of the 83 of 0.2 V or more had the right sign. Within one oxidation state, the 46 changes were off by 14% of their measured mean size, and 100% of the 35 of 0.2 V or more had the right sign. The check of ωB97M-V, whose marks were 0.3 V, 50% and 85%, was passed."]}, {"quantity": "standard potential against the hydrogen electrode, in V, with no outer waters", "methods_and_checks": ["Single points in def2-TZVPD and SMD water, with any CCSD(T) in a local approximation (DLPNO) and near its basis limit, on B3LYP-D4's structures and vibrations of the lowest forms that a learned potential proposed, at 25 °C. Each species' form was chosen by ωB97M-V, allowing for outer waters, and so needn't be its lowest without them, or in another method. Against 76 potentials that were measured, or follow from measured constants, ωB97M-V's values with no outer waters were 0.47 V off on average (83% of their mean size), with a mean error of +0.43. The other methods' average misses were: PBE0-D3(BJ) 0.36, r²SCAN-D4 0.27, LC-ωPBE-D3(BJ) 0.44, CCSD(T) 0.29 (on 12). Between like-charged cases that differ only in the ion or the ligand, the 104 changes were off by 29% of their measured mean size, and 99% of the 83 of 0.2 V or more had the right sign. Within one oxidation state, the 46 changes were off by 18% of their measured mean size, and 100% of the 35 of 0.2 V or more had the right sign. The check of ωB97M-V, whose marks were 0.3 V, 50% and 85%, was missed."], "members": [{"member": "n = 1", "note": "[Cu(H₃SiO₄)(H₂O)₅]⁺ + e⁻ ⇌ [Cu(H₃SiO₄)(H₂O)] + 4 H₂O.", "ωB97M-V": 0.7, "PBE0-D3(BJ)": 0.52, "r²SCAN-D4": 0.27, "LC-ωPBE-D3(BJ)": 0.83}, {"member": "n = 2", "note": "[Cu(H₃SiO₄)₂(H₂O)₄] + e⁻ ⇌ [Cu(H₃SiO₄)₂]⁻ + 4 H₂O.", "ωB97M-V": 0.66, "PBE0-D3(BJ)": 0.49, "r²SCAN-D4": 0.29, "LC-ωPBE-D3(BJ)": 0.8}], "agreement": {"margin": 0.05, "all methods": {"on_each_member's_sign": {"agree": 2, "disagree": 0}, "on_each_pair's_order": {"agree": 0, "disagree": 0, "too_close_to_tell": 1}}, "PBE0-D3(BJ) against ωB97M-V": {"on_each_member's_sign": {"agree": 2, "disagree": 0}, "on_each_pair's_order": {"agree": 0, "disagree": 0, "too_close_to_tell": 1}, "mean_difference": -0.175, "mean_absolute_difference_as_percent_of_the_mean_size": 25.7, "mean_absolute_difference_in_changes_between_members_as_percent_of_their_mean_size": null}, "r²SCAN-D4 against ωB97M-V": {"on_each_member's_sign": {"agree": 2, "disagree": 0}, "on_each_pair's_order": {"agree": 0, "disagree": 0, "too_close_to_tell": 1}, "mean_difference": -0.4, "mean_absolute_difference_as_percent_of_the_mean_size": 58.8, "mean_absolute_difference_in_changes_between_members_as_percent_of_their_mean_size": null}, "LC-ωPBE-D3(BJ) against ωB97M-V": {"on_each_member's_sign": {"agree": 2, "disagree": 0}, "on_each_pair's_order": {"agree": 0, "disagree": 0, "too_close_to_tell": 1}, "mean_difference": 0.135, "mean_absolute_difference_as_percent_of_the_mean_size": 19.9, "mean_absolute_difference_in_changes_between_members_as_percent_of_their_mean_size": null}}}]}